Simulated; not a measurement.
{"formula": "Cs2PuO2Br4", "space_group": "P2_1/c", "property": "relaxed structure and formation energy", "method": {"name": "r²SCAN+rVV10", "program": "dft", "known_error": "On compounds of Pa to Cm in our tests, with or without rVV10, it missed over 50 measured formation enthalpies by 0.07 to 0.08 eV per atom and 147 volumes by 2.2% on average."}, "notes": ["The values with spin–orbit coupling rest on a further run, with no atom moved and the spins started along c. All the others leave it out. With Pa to Cm we haven't tested the coupling's effect on the formation energy against measurement, and it can differ much between functionals and between programs.", "The hull is built from a list of measured and predicted phases of these elements, in the same method. Most of those were relaxed by a learned potential and then loosely by DFT, which in a few left the potential's cell as it was.", "In our tests the cohesive energies of Th to Cm missed by up to 1 eV per atom.", "The density takes Pu's mass number as 244.", "A label such as Br1 counts that element's sites, in the structure's order.", "Our list of phases has no other structure of this formula, so none was compared.", "A partly filled 5f shell has several states in r²SCAN, and a calculation can end in one that is up to 0.1 eV per atom above the lowest, with another gap and another ranking of the magnetic orders.", "The moments on plutonium are the spins alone, without the orbital moment, which opposes the spin and is usually as large or larger. The real moments on plutonium, and their order, may be quite different, or they may vanish.", "Plutonium has no stable isotope, so this crystal is radioactive.", "r²SCAN+rVV10 can choose the wrong magnetic order, or give one to a crystal that really has none."], "caution": "Some of these results are doubtful; see the notes after them.", "structure": {"cell": {"a": 6.307, "b": 9.667, "c": 9.916, "beta": 104.5}, "sites": [["Cs", "4e", 0.3213, 0.1153, 0.6597], ["Pu", "2a", 0, 0, 0], ["O", "4e", 0.2063, 0.1021, 0.9627], ["Br", "4e", 0.1588, 0.0622, 0.2841], ["Br", "4e", 0.2619, 0.7389, 0.5285]], "relaxed_in": "r²SCAN+rVV10", "before_relaxation": {"source": "a guess, made by putting other elements into another crystal's structure, and relaxing or resizing it with learned potentials", "space_group": "P2_1/c", "cell": {"a": 6.534, "b": 9.886, "c": 9.98, "beta": 105.29}, "sites": [["Cs", "4e", 0.3115, 0.1148, 0.6596], ["Pu", "2a", 0, 0, 0], ["O", "4e", 0.1965, 0.1019, 0.9582], ["Br", "4e", 0.1718, 0.059, 0.2842], ["Br", "4e", 0.2645, 0.7283, 0.523]]}}, "values": {"formation_energy_eV_per_atom": -2.091, "energy_above_hull_meV_per_atom": 65, "cohesive_energy_eV_per_atom": 3.97, "band_gap_eV": 1.2, "gap_is_direct": false, "least_direct_gap_eV": 1.22, "density_g_per_cm3": 4.89, "volume_Å3_per_atom": 32.51, "magnetic_order": "ferromagnetic", "kind_of_order_is_decided_in_this_method": false, "net_moment_μB_per_formula_unit": 2.0, "formation_energy_with_spin_orbit_eV_per_atom": -2.123, "band_gap_with_spin_orbit_eV": 1.12, "dimensions_of_bonding": 3, "is_polar": false, "nearest_neighbours_Å": {"Pu–O": 1.74, "Pu–Br": 2.81, "Cs–O": 3.26}, "neighbours": {"Cs": "2 O at 3.26 and 3.33 Å and 8 Br at 3.60 to 3.94 Å", "Pu": "2 O at 1.74 Å (180° apart) and 4 Br at 2.81 Å [PuO₂Br₄ octahedron, uneven bonds]", "O": "1 Pu at 1.74 Å and 2 Cs at 3.26 and 3.33 Å", "Br1": "1 Pu at 2.81 Å and 4 Cs (1 at 3.60, 1 at 3.62 and 2 at 3.64 Å)", "Br2": "1 Pu at 2.81 Å and 4 Cs (1 at 3.72, 2 at 3.85 and 1 at 3.94 Å)"}, "lowest_mixture_of_other_formulas": [{"formula": "CsBr3", "space_group": "Pnma", "share_of_atoms": 0.444, "formation_energy_eV_per_atom": -1.102, "structure_is_from": "the Materials Project"}, {"formula": "PuO2", "space_group": "Fm-3m", "share_of_atoms": 0.333, "formation_energy_eV_per_atom": -3.627, "structure_is_from": "the Materials Project"}, {"formula": "CsBr", "space_group": "Pm-3m", "share_of_atoms": 0.222, "formation_energy_eV_per_atom": -2.06, "structure_is_from": "the Materials Project"}], "energy_above_that_mixture_meV_per_atom": 65}, "notes_on_the_results": {"notes": ["DFT reaches this structure both by itself and after a learned potential has taken the relaxation's first steps. No distortion of lower symmetry was looked for, except any that an order of spins or orbitals brings, so the crystal may be unstable against one.", "The formation energy is relative to bcc Cs, distorted δ-Pu (not its usual form, antiferromagnetic in r²SCAN+rVV10, unlike the real metal), O₂ molecules and solid Br₂.", "The magnetic order is undecided, since the lowest states are too close to rank with confidence.", "The band gap is indirect, from a point near k = (0.22, 0, 0.11) to Γ. At their nearest, the two edges' k-points lie 0.25 Å⁻¹ apart. Both edges of the gap belong to the majority spin. The least direct gap within one spin lies at a point near k = (0.16, 0, 0.11). r²SCAN puts the filled 5f levels of plutonium too high and the empty ones too low, so the real gap may be much wider than r²SCAN's, as it was by 1.5 to 2 eV in our tests of three dioxides. Here k is in the reciprocal axes of the conventional cell."]}, "run_times": {"relaxation_and_ground_state": ["The learned potential PET-OMat, first guess at the structure, which DFT may not use (18 atoms): 9 s on 4 vCPUs (AMD EPYC).", "r²SCAN+rVV10 single point, 21 runs (spin-polarised): from 25 s (18 atoms, 20 k-points, light settings) to 5.9 min (18 atoms, 60 k-points) on 16 vCPUs, summing to 48 min.", "r²SCAN+rVV10 single point (18 atoms, 20 k-points, light settings): 38 s on 4 vCPUs (Intel Xeon).", "r²SCAN+rVV10 single point, 2 runs (36 atoms, 36 k-points, spin-polarised): 8.6 to 12 min each on 32 vCPUs (Intel Xeon).", "r²SCAN+rVV10 relaxation, with its SCF unconverged (18 atoms, 20 k-points, spin-polarised): 2.9 min on 16 vCPUs (Intel Xeon).", "r²SCAN+rVV10 relaxation, 4 runs (spin-polarised): from 3.9 min (18 atoms, 12 k-points, 6 steps) to 17 min (18 atoms, 20 k-points, 12 steps) on 16 vCPUs (Intel Xeon), summing to 41 min.", "r²SCAN+rVV10 relaxation (36 atoms, 12 k-points, spin-polarised, 2 steps): 10 min on 32 vCPUs (Intel Xeon).", "r²SCAN+rVV10 single point with band energies, 4 runs (18 atoms, spin-polarised): from 1.8 min (72 k-points, bands at 76 k-points) to 5.2 min (72 k-points, bands at 20 k-points) on 16 vCPUs, summing to 12 min.", "r²SCAN+rVV10+SOC single point with band energies (18 atoms, 12 k-points, bands at 18 k-points): 6.7 min on 16 vCPUs (AMD EPYC).", "Together these used 46 vCPU-hours."]}}